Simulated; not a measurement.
{"formula": "Ni8PtSi4B2", "space_group": "I-42m", "property": "optical response and colour of a metal", "method": {"name": "r²SCAN", "program": "dft", "known_error": "In our tests on 21 metals, its reflectance near 633 nm missed the measured one by 4 percentage points in the median, but by 19 to 28 in copper, TiN and AuAl₂, and in an earlier test by 38 in VN."}, "notes": ["The spectrum is that of independent particles, without local fields or spin–orbit coupling. The free electrons' damping isn't calculated, but taken as 0.1 eV. The transitions between bands are smeared by 0.1 eV, and their lifetimes, which would smooth peaks and dips, are left out.", "A reflectance is a flat surface's at normal incidence, and the colour is that of its mirror reflection in daylight. They and ε are means over polarisations. The film is free-standing and has that mean ε, and the sunlight is AM1.5G. The sphere is far smaller than the wavelength, and a value for a range is a mean over photon energy.", "The lowest plasmon is taken as the first energy at which ε₁ rises through zero with an ε₂ under 2, or under 5 if that zero is sharp. The strongest peak of energy loss can lie far higher. Over 8 eV ε₁ often grazes zero, so the plasmon can be many eV wide, and another zero could have counted. Its energy hasn't been tested against measurement."], "values": {"unscreened_plasma_energy_of_free_electrons_eV": 2.82, "least_unscreened_plasma_energy_over_polarisations_eV": 1.8, "polarisation_of_plasmon_and_onset": "along c", "lowest_plasmon_eV": 21.25, "interband_onset_eV": null, "reflectance_percent": {"450 nm": 47, "550 nm": 50, "633 nm": 52, "650 nm": 52}, "permittivity_at_633_nm": {"ε1": 3.4, "ε2": 22}, "interband_ε2": {"0.5 eV": 53, "0.75 eV": 27, "1 eV": 28, "1.25 eV": 30, "1.5 eV": 25, "2 eV": 22, "3 eV": 12, "5 eV": 8.6}, "colour_CIELAB": {"L*": 76, "a*": 0, "b*": 3, "C*": 3}, "sunlight_absorbed_by_an_opaque_piece_percent": 46, "daylight_through_a_10_nm_film_percent": 23, "width_of_hyperbolic_range_eV": 0.0, "absorption_of_a_small_sphere_in_water_um2_per_um3": {"400 to 700 nm": 15, "700 to 1350 nm": 5.3}, "mean_interband_ε2_from_800_to_2500_nm": 30}, "structure": {"cell": {"a": 8.67, "c": 4.189}, "sites": [["Ni", "16j", 0.0775, 0.2988, 0.251], ["Pt", "2a", 0, 0, 0], ["Si", "8i", 0.1629, 0.1629, 0.7039], ["B", "4c", 0, 0.5, 0]], "relaxed_in": "r²SCAN", "starting_structure": "a calculated one, made by putting other elements into a structure from the Materials Project or the Crystallography Open Database and relaxing it with the learned potential PET-OMat"}, "ground_state": {"method": "r²SCAN", "program": "dft", "energy_above_hull_meV_per_atom": 0, "magnetic_order": "none"}, "notes_on_the_results": {"notes": ["The free electrons' plasma energy is 2.82 eV (1.8 across c and 4.2 along c). The plasmon is given for light polarised along c, where the crystal conducts best. That polarisation's ε₁ first rises through zero at 1.07 eV, but with an ε₂ of 20 that is too damped to count as a plasmon. The lowest zero that is sharp, or has little loss, is the plasmon at 21.25 eV.", "Up to 8 eV, the mean ε₂ of the transitions between bands has a local peak of 11 at 6.2 eV. For light polarised along c, the ε₂ of the transitions between bands is already over 1 at 0.3 eV, the lowest energy that is looked at, so no onset is given. A clear window, in which it stays under 1 just above the plasmon, is looked for only where the plasmon lies under 5 eV.", "At 633 nm, by axis, ε is 4.8 + 28i across c and 0.74 + 11i along c. Depending on the polarisation, it reflects 57% across c and 43% along c, a contrast of 14 points.", "The absorption of a small sphere of it in water has no strong, clear peak between 0.5 and 5 eV, but rises to 39 μm² per μm³ by 5 eV. The sphere's plasmon needs ε₁ near −3.5 and a small ε₂.", "From 2.19 eV to 3.46 eV, ε₁ is negative for one polarisation and positive for another, and that is the widest of several such stretches. But to count as hyperbolic it has to be larger in size than ε₂ in both, and no such range is 0.05 eV wide. Within that stretch it comes nearest at 3.12 eV, where ε is −2.6 + 11i across c and 5.6 + 11i along c."]}, "run_times": {"this_property": ["r²SCAN single point with independent-particle optics (15 atoms, 375 k-points, 191 bands, k·p interpolation between the k-points): 2.5 min on 4 vCPUs (AMD EPYC)."]}}